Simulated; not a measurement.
{"material": "amorphous Hf₄₅Al₂₆Zr₂₂Ti₇ oxide", "nominal_atomic_percent": {"Al": 9.06, "Hf": 15.68, "O": 65.16, "Ti": 2.44, "Zr": 7.67}, "how_its_cells_were_made": "The learned potential PET-MAD-S 1.6 cooled 6 melts of about 101 atoms (starting temperature 4000 to 4400 K) at 87 to 96 K/ps, with its pressure corrected to DFT's, to 45% of their starting temperature, and then to 300 K in a few ps. VASP, in r²SCAN+rVV10 without spin, then relaxed each glass's atoms and volume at 0 K. Springs kept the hot anions from pairing. So fast a quench leaves more disorder than a real glass has, and the composition may really crystallise or unmix.", "cell": "Number 5 of 6. One cell's values scatter about the glass's.", "atoms_in_the_cell": {"Al": 10, "Hf": 16, "O": 67, "Ti": 2, "Zr": 8}, "structure": {"method": "A learned potential's quench, last relaxed in r²SCAN+rVV10 by our DFT code.", "cubic_cell_side_angstrom": 10.627, "positions_angstrom": {"Al": [[2.95, 6.8, 10.38], [4.21, 5.57, 1.81], [10.55, 4.98, 5.78], [1.35, 6.52, 2.51], [5.64, 8.16, 5.95], [1.64, 6.93, 5.3], [7.63, 3.55, 1.26], [2.05, 9.2, 2.22], [4.22, 5.21, 6.33], [8.67, 8.13, 5.95]], "Hf": [[8.89, 5.42, 3.3], [6.47, 1.19, 9.64], [7.02, 0.52, 2.65], [9.81, 8.45, 2.8], [7.02, 1.28, 6.17], [4.64, 9.18, 0.95], [7.57, 5.25, 6.34], [4.0, 10.22, 7.42], [3.85, 0.17, 4.03], [0.53, 5.26, 8.73], [8.57, 8.02, 9.18], [0.52, 3.28, 0.87], [9.53, 0.31, 7.93], [9.88, 2.28, 3.82], [9.43, 10.4, 0.55], [1.84, 0.43, 9.99]], "O": [[3.1, 5.97, 5.25], [8.62, 0.22, 6.22], [6.47, 2.54, 2.19], [1.85, 10.55, 3.53], [10.27, 6.43, 2.09], [0.74, 6.26, 6.78], [0.94, 3.13, 2.86], [1.94, 3.84, 8.08], [0.14, 9.87, 9.54], [3.76, 9.13, 2.85], [10.54, 2.04, 8.2], [4.47, 9.43, 5.51], [5.71, 1.08, 4.53], [9.83, 4.14, 9.95], [7.05, 4.95, 4.24], [9.03, 6.35, 5.4], [8.16, 7.33, 3.18], [3.98, 5.3, 0.08], [0.79, 10.54, 7.19], [7.94, 1.82, 4.11], [4.33, 5.06, 8.09], [1.31, 8.0, 3.56], [8.99, 10.46, 2.65], [0.26, 1.37, 5.22], [0.76, 5.67, 4.25], [2.61, 9.52, 8.74], [5.29, 10.33, 10.06], [2.56, 2.43, 0.58], [2.91, 0.69, 5.95], [9.6, 8.72, 7.42], [9.24, 3.37, 2.02], [7.46, 3.07, 10.25], [5.65, 0.76, 7.61], [5.14, 7.02, 1.9], [7.12, 4.76, 8.3], [2.61, 5.34, 2.52], [7.14, 8.71, 5.37], [7.93, 1.84, 8.13], [9.88, 8.88, 4.79], [5.12, 8.41, 7.65], [6.46, 9.27, 1.93], [3.46, 2.2, 3.36], [0.13, 1.4, 0.34], [5.66, 6.29, 6.23], [7.01, 7.04, 10.06], [7.65, 0.82, 0.73], [6.84, 3.27, 6.09], [4.28, 3.76, 5.32], [2.78, 10.14, 0.77], [1.3, 3.67, 5.67], [9.46, 3.96, 4.72], [4.94, 2.49, 10.35], [4.75, 4.09, 2.51], [4.42, 7.74, 10.06], [7.62, 7.15, 7.55], [2.06, 6.77, 8.9], [0.39, 9.45, 1.55], [4.89, 0.63, 2.03], [2.24, 7.48, 1.21], [8.77, 8.44, 0.73], [8.22, 10.11, 9.32], [1.58, 4.68, 10.45], [7.58, 5.26, 1.66], [10.23, 7.01, 9.26], [9.52, 4.54, 7.31], [2.89, 1.5, 8.58], [1.86, 8.46, 6.19]], "Ti": [[8.47, 3.59, 8.77], [4.3, 2.32, 1.62]], "Zr": [[2.51, 4.01, 4.09], [5.62, 6.69, 8.63], [3.34, 3.67, 9.53], [1.5, 2.05, 6.98], [0.89, 10.03, 5.2], [7.07, 7.29, 1.49], [5.93, 3.3, 4.13], [1.01, 8.36, 8.1]]}}, "density": {"method": "The volume that VASP's r²SCAN+rVV10 gave after the learned potential's quench.", "known_error": "It was 4% from the measured density (root mean square) in 45 oxide glasses and dense films.", "g_per_cm3": 6.95}, "thermal_conductivity": {"method": "Calculated by the harmonic theory of Allen and Feldman, in r²SCAN+rVV10 without spin, by our plane-wave PAW DFT code. That relaxed the cell's atoms again at its volume, to 0.003 eV/Å, and found its force constants by perturbation theory, at 500 eV and Γ. They were interpolated to 4×4×4 wavevectors, with the long-ranged forces of the Born charges. A mode's diffusivity sums its couplings to the others by the heat flux, and we gave that sum's delta function a Gaussian's standard deviation of 1.2 meV, which is four spacings of the lower half of the modes. The modes have Bose–Einstein statistics, and the structure is frozen at every temperature. Anharmonicity, the long free paths of sound waves, any electrons' heat and a film's interfaces are left out.", "known_error": "It usually reads low, and it failed its check on films. For about 55 bulk oxide glasses at room temperature, it gave a median 0.8 of the measured value, and 0.65 to 1.1 for eight in ten. About a quarter of those were measured as diffusivities, which we multiplied by our own heat capacities. For 19 oxide and nitride films the median was 0.8 too, but that range was 0.5 to 1.6, and it predicted the changes between one laboratory's films no better than assuming none. In–Zn and In–Ga–Zn oxides read 0.45 to 0.75, and no oxide of Hf or Zr could be checked. Other temperatures are nearly unchecked, and the cold values can be much lower still, as Si₃N₄'s was at 100 K.", "at_300_k_w_per_m_k": 0.939, "along_x_y_and_z_at_300_k_w_per_m_k": [0.925, 0.952, 0.939], "by_temperature_w_per_m_k": {"100 K": 0.416, "150 K": 0.603, "200 K": 0.75, "250 K": 0.859, "300 K": 0.939, "400 K": 1.04, "500 K": 1.1, "600 K": 1.13}}, "dielectric_response": {"method": "Perturbation theory in r²SCAN+rVV10 by our DFT code, on a shifted 2×2×2 mesh, with the ions' part from the harmonic modes at Γ. One soft mode can dominate that part in a cell.", "known_error": "These weren't themselves checked against measurements. In 356 oxide cells both constants were a median 2% above those of a method in VASP, whose static constant erred by about 25% against measured oxides. That one was 1.6 to 1.8 times too high for five of nine films with much La or Zr, and only 0.4 to 0.6 of the four highest measured constants, those of Nb₂O₅, SrTa₂O₆, LaLuO₃ and a bismuth borate.", "electronic_dielectric_constant": 4.21, "static_dielectric_constant": 19.3, "mean_born_charges_e": {"Al": 3.02, "Hf": 4.89, "O": -2.35, "Ti": 4.65, "Zr": 4.98}}, "run_times": ["r²SCAN+rVV10 relaxation, perturbation theory with a field and Allen–Feldman sums in our DFT code (103 atoms): 706 s on 16 vCPUs (AMD EPYC)."]}